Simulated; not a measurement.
{"formula": "Li2CrPoO6", "space_group": "R3", "property": "spin–orbit splittings at the band edges", "method": {"name": "r²SCAN with spin–orbit coupling", "program": "dft", "known_error": "In our tests on 11 semiconductors with no atom heavier than tellurium, r²SCAN's split-off energies were typically 5% under the measured ones (in Carrier and Wei, arXiv:cond-mat/0403409), while its gaps are usually too narrow, and its spin splittings have had only one test against measurement (Sakano et al., arXiv:1205.3005)."}, "notes": ["The bands, and so the gap, were made self-consistent with spin–orbit coupling, with no atom moved.", "Coordinates of k are in the reciprocal axes of the conventional cell.", "The remaining notes are on the crystal's structure and ground state.", "Nearly all the compounds of Po from which the hull is built are copies of like elements' compounds, so a missing competing phase is likelier than usual."], "caution": "The crystal's structure or ground state is in some doubt; see the notes after the results.", "values": {"r²SCAN_gap_without_the_coupling_eV": 1.65, "r²SCAN_gap_with_the_coupling_eV": 1.59, "valence_top_at": "near k = (0.26, −0.08, 0.06)", "conduction_bottom_at": "near k = (0.35, 0.08, 1.49)", "valence_spin_splitting_meV": 33, "conduction_spin_splitting_meV": 94}, "structure": {"cell": {"a": 5.175, "c": 14.423}, "sites": [["Li", "3a", 0, 0, 0], ["Li", "3a", 0, 0, 0.4781], ["Cr", "3a", 0, 0, 0.2015], ["Po", "3a", 0, 0, 0.7089], ["O", "9b", -0.0065, 0.287, 0.2486], ["O", "9b", 0.0414, 0.6633, 0.7652]], "relaxed_in": "r²SCAN", "starting_structure": "a guess, made by putting other elements into another crystal's structure, with its cell estimated from like compounds, by learned potentials and a fit to DFT's volumes"}, "ground_state": {"method": "r²SCAN", "program": "dft", "energy_above_hull_meV_per_atom": 177, "magnetic_order": "none", "kind_of_order_is_decided_in_this_method": false}, "notes_on_the_results": {"notes": ["Without the coupling, neither edge is a threefold level that lies clear of the other bands, so no split-off energy is given.", "Spins at the valence edge: the band's two branches lie 33 meV apart. The edge is a valley away from the k-points at which time reversal makes them meet, so it has no linear coefficient. Of such points the band comes nearest to the edge at Γ, 103 meV lower, near which its branches part by 2αk, with α of 0.08 eV Å across [0 0 1] and next to nothing along it.", "Spins at the conduction edge: the band's two branches lie 94 meV apart. The edge is a valley away from the k-points at which time reversal makes them meet, so it has no linear coefficient. Of such points the band comes nearest to the edge at the zone-boundary point k = (0, 0.5, 1), 129 meV higher, near which its branches part by 2αk, with α of 0.64 eV Å along [2 3 −1], 0.06 roughly along [1 3 1], and next to nothing at right angles to both.", "The remaining notes are on the crystal's structure and ground state.", "The crystal's relaxation moved far from the starting structure.", "A rougher run with a net moment of 1 μB held in the primitive cell lay 33 meV per atom lower, so a state with moments probably lies lower.", "Spin–orbit coupling narrows the gap in r²SCAN little, if at all. In our tests on such compounds of Pb, Bi or Po, that gap was typically 20 to 30% narrower than HSE06's, which may itself be too wide."]}, "run_times": {"this_property": ["r²SCAN+SOC single point with band energies (10 atoms, 98 k-points, with a search for the band edges over many further k-points): 1.7 min on 16 vCPUs (Intel Xeon)."]}}